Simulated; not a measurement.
{"formula": "BaSr3Mg", "space_group": "C2/m", "property": "orbital make-up of the electronic states", "method": {"name": "r²SCAN, with Löwdin's projections of the states", "program": "our DFT code", "known_error": "In our tests on 61 crystals, our DFT code and VASP agreed within 0.05 eV on a centre and 1 point on a share nine times in ten, but another choice of orbitals often changes a share by 10 to 60% of itself, and typically moves a centre by 0.1 eV, or by 0.3 for an early metal's d and 0.7 for a metal's p."}, "notes": ["Our DFT code projects the states on free atoms' orbitals, made orthogonal by Löwdin's method, and our own script averages over energy, so counts and shares are approximate.", "A shell's centre is the mean energy of the middle 80% of its filled states, over all its element's atoms, and its marks are the means around their 10% and 90% points. Its count includes its share of the bonds, so a formally empty shell has one too.", "Energies are from the Fermi level, and states are counted down to −17 eV. A shell may have gaps between its marks, so its centre is a mean and needn't be a level. Weight in a distant band can pull a mark far out, and the centre too.", "Densities of states are of both spins, and are converged to about 5%, except beside narrow peaks and in dips. Those at the Fermi level are averaged over about 0.1 eV, so beside a steep edge they take in its tail.", "The rest of the states lies in shells that aren't named, such as most elements' outer s, or in no orbital, as between the atoms. Most metals' empty p shells aren't projected on, so their neighbours' counts and shares take in part of that weight.", "The empty d shells of Ba and Sr are projected on for the shares, and not for the counts.", "The d shells of Ba and Sr are wide enough to take in part of the neighbours' states, so their weight at the Fermi level can be too high.", "These states are calculated without spin–orbit coupling, which would split Ba 5p."], "caution": "The crystal's structure or ground state is in some doubt; see the notes after the results.", "structure": {"cell": {"a": 22.7, "b": 4.282, "c": 10.816, "beta": 104.93}, "sites": [["Ba", "4i", 0.0987, 0, 0.0434], ["Sr", "4i", 0.2998, 0, 0.1958], ["Sr", "4i", 0.318, 0, 0.6114], ["Sr", "4i", 0.5032, 0, 0.6901], ["Mg", "4i", 0.0998, 0, 0.5557]], "relaxed_in": "r²SCAN", "starting_structure": "a calculated one from the Alexandria database"}, "values": {"filled_shells": {"Ba 5p": {"electrons_per_atom": 6.0, "centre_eV": -14.67, "lower_mark_eV": -14.8, "upper_mark_eV": -14.5}}, "states_at_the_fermi_level_per_eV_per_atom": 0.95, "mean_states_per_eV_per_atom_in_ranges_from_the_fermi_level": {"−1.5 to 0 eV": 0.84, "−0.3 to 0 eV": 1.12, "0 to 0.3 eV": 0.84, "0 to 1.5 eV": 1.21}, "shares_at_the_fermi_level_percent": {"Sr 4d": 54, "Ba 5d": 24, "the rest": 22}, "states_at_the_fermi_level_per_eV_per_atom_of_its_element": {"Ba 5d": 1.14, "Sr 4d": 0.85}}, "ground_state": {"method": "r²SCAN", "program": "our DFT code", "energy_above_hull_meV_per_atom": 40, "magnetic_order": "ferromagnetic", "kind_of_order_is_decided_in_this_method": false}, "notes_on_the_results": {"notes": ["Within 1.5 eV of the Fermi level the density of states, per eV and atom and averaged over about 0.1 eV, is highest (1.60) at the upper end of that range. Within 1.5 eV of the Fermi level it is lowest (0.53) at −1.35 eV.", "The remaining notes are on the crystal's structure and ground state.", "The magnetic order is undecided, since no order with opposed spins was tried. DFT often gives a metal weak moments that the real one lacks, so this one's may not be real."]}, "run_times": {"this_property": ["Our DFT code, r²SCAN single point with density of states, 6 runs (10 atoms, 1,792-point k-mesh for the density of states, spin-polarised): from 8.6 min to 82 min (both of those: 324 k-points) on 16 vCPUs (AMD EPYC), summing to 3.9 h.", "Our DFT code, r²SCAN single point with density of states, 2 runs (10 atoms, 845 k-points, 1,792-point k-mesh for the density of states, spin-polarised): 61 to 75 min each on 32 vCPUs (Intel Xeon).", "Our DFT code, r²SCAN single point with density of states, with its SCF unconverged, 2 runs (10 atoms, 845 k-points, 1,792-point k-mesh for the density of states, spin-polarised): 16 to 24 min each on 16 vCPUs (AMD EPYC).", "Together these used 145 vCPU-hours.", "Of these, the runs added for the analysis of the shells (methods run: r²SCAN) used 71 vCPU-hours.", "Of these, the runs added for the analysis of the Fermi level (methods run: r²SCAN) used 74 vCPU-hours.", "A calculation may also rest on runs that weren't added for it."]}}